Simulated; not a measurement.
{"formula": "Y3MgAgAu2Ga2", "space_group": "Amm2", "property": "surface energy and work function", "of": {"face": "(0 1 1)", "terminations": ["YAg, with Ga at 0.10 Å beneath it as cut", "Ga, with Au at 0.57 Å beneath it as cut"]}, "method": {"name": "r²SCAN on a slab", "program": "dft", "known_error": "In our r²SCAN tests, work functions were 0.2 eV too low on average and up to 0.7 (37 faces of 16 crystals), and five elements' mean surface energies within 21% of measurement; compounds' are untested."}, "notes": ["The surface stress is rough: in our test on one face of a metal, it went from 0.8 to 1.9 N/m with the mesh and the thickness.", "The cut breaks 13.6 Y–Ga (3.31 to 3.35 Å), 6.8 Ag–Ga (2.72 Å), 6.8 Y–Au (2.99 Å), 3.4 Au–Ga (2.90 Å), 3.4 Mg–Ga (3.24 Å) and 3.4 Y–Ag (2.98 Å) bonds per nm², for the two new faces together.", "The slab's two sides differ, so its energy and stress are their means, and any pair of numbers is in the order of the terminations.", "The slab is bare and stoichiometric. A learned potential (PET-OMat) chose its cut and starting positions, from which r²SCAN relaxed it, with its middle held. A reconstruction may have been missed, and no other thickness was tried.", "The values leave out spin–orbit coupling."], "values": {"mean_surface_energy_J_per_m2": 1.29, "work_function_eV": [3.76, 4.33], "mean_tensile_surface_stress_averaged_over_directions_N_per_m": 1.0, "outer_atoms_move_out_from_slab_middle_A": [{"Ag": 0.01, "Y": -0.05}, {"Ga": -0.11}]}, "structure": {"cell": {"a": 3.908, "b": 13.086, "c": 7.526}, "sites": [["Y", "2a", 0, 0, 0], ["Y", "4d", 0, 0.2099, 0.392], ["Mg", "2b", 0.5, 0, 0.3504], ["Ag", "2a", 0, 0, 0.6046], ["Au", "4e", 0.5, 0.1639, 0.0986], ["Ga", "4e", 0.5, 0.1293, 0.7177]], "relaxed_in": "r²SCAN", "starting_structure": "a calculated one from the Open Quantum Materials Database", "slab": {"atoms": 18, "thickness_A": 13.0, "surface_cell": {"a": 3.91, "b": 7.55, "gamma": 90.0}}}, "ground_state": {"method": "r²SCAN", "program": "dft", "energy_above_hull_meV_per_atom": 41, "magnetic_order": "none"}, "notes_on_the_results": {"notes": ["Another cut of this face gives 1.28 J/m², as the mean of its two sides."]}, "run_times": {"this_property": ["The learned potential PET-OMat, first guess at the structure, which DFT may not use (9 atoms): 12 s on 4 vCPUs (AMD EPYC).", "The learned potential PET-OMat, screening and relaxations of candidate slabs, 3 runs (at most 112 atoms): from 50 s (1 face) to 2.7 min (12 faces) on 16 vCPUs, summing to 4.4 min.", "r²SCAN relaxation in a fixed cell, 5 runs (cell with vacuum): from 32 s (18 atoms, 50 k-points, 5 steps) to 2.9 min (36 atoms, 25 k-points, 5 steps) on 16 vCPUs (Intel Xeon), summing to 7.1 min.", "r²SCAN single point, 9 runs: from 44 s (9 atoms, 1,120 k-points) to 2.5 min (18 atoms, 560 k-points) on 16 vCPUs (Intel Xeon), summing to 11 min.", "Together these used 6.1 vCPU-hours.", "These runs were for 5 cuts of its faces together."]}}